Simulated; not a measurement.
{"series": "A molecule breaks one of a surface atom's bonds (the proton's relay: none; the surface: Si(110), with one H on each top Si atom; the site: 1; the bond: to *SiH (a chain bond); the atom's end groups: Br₂; the atom's bonds to the solid: 2; the earlier steps: 1 × HBr)", "what_changes": "the etchant", "about": "These values are gathered from the members' own records, and the series may have further members that aren't given here. A pair of members is compared in the methods that have both. The methods disagree on it if two put it in opposite orders, each by more than any stated margin, and it's otherwise too close to tell if one is within that margin. Signs are counted likewise. A percentage is null where the mean size is within the margin. Agreement between methods doesn't show that they're right.", "quantities": [{"quantity": "the reaction energy, in eV", "methods_and_checks": [{"for": ["Br₂"], "about": "Plane-wave PAW DFT on slabs in VASP 6.6.1, with no zero-point terms. A learned potential proposed the structures, r²SCAN+rVV10 converged them, and any other method is a single point on those. Where 17 saddles from the same search were set against experiments, mostly for small molecules on silicon and metals, r²SCAN+rVV10's energy from the gas was off by 0.38 eV on average (70% of their mean size), and too low in 16. Against seven measured activation energies of eliminations from silanes, halodisilanes and germanes in the gas, r²SCAN+rVV10 with zero-point terms was off by 0.18 eV on average (8%), and missed our mark on the changes between like reactions (0.28 eV off, or about 100% of their mean size). On those molecules ωB97M-V (7%) and CCSD(T) (5%) met our marks. The highest step of one atom's removal didn't predict the measured activation energies of eight whole etches of Si and SiO₂, and missed our mark. Three of those, all by halogens or their atoms, had a stage for which no path to a stable product was found, and the other five were off by 0.8 eV on average (about 80%). These checks, and any counts of repeated searches, are from calculations in our DFT code, another code. The quickest 26 of 28 steps that were searched afresh in both codes had the same sort of outcome, though in one a search found only a part of the path. Their r²SCAN+rVV10 barriers and other energies differed by a mean 0.018 eV (under 2%), and by at most 0.05 eV but for two reaction energies (0.13 and 0.28 eV), whose searches probably found different products. The other 2 weren't compared. RPBE has no dispersion term, so can put a state that dispersion binds, as it does a large adsorbed molecule, far too high. The methods' agreement is therefore also counted without it."}, {"for": ["HBr"], "about": "Plane-wave PAW DFT on slabs in VASP 6.6.1, with no zero-point terms. A learned potential proposed the structures, r²SCAN+rVV10 converged them, and any other method is a single point on those. Where 17 saddles from the same search were set against experiments, mostly for small molecules on silicon and metals, r²SCAN+rVV10's energy from the gas was off by 0.38 eV on average (70% of their mean size), and too low in 16. Against seven measured activation energies of eliminations from silanes, halodisilanes and germanes in the gas, r²SCAN+rVV10 with zero-point terms was off by 0.18 eV on average (8%), and missed our mark on the changes between like reactions (0.28 eV off, or about 100% of their mean size). On those molecules ωB97M-V (7%) and CCSD(T) (5%) met our marks. The highest step of one atom's removal didn't predict the measured activation energies of eight whole etches of Si and SiO₂, and missed our mark. Three of those, all by halogens or their atoms, had a stage for which no path to a stable product was found, and the other five were off by 0.8 eV on average (about 80%). These checks, and any counts of repeated searches, are from calculations in our DFT code, another code. The quickest 26 of 28 steps that were searched afresh in both codes had the same sort of outcome, though in one a search found only a part of the path. Their r²SCAN+rVV10 barriers and other energies differed by a mean 0.018 eV (under 2%), and by at most 0.05 eV but for two reaction energies (0.13 and 0.28 eV), whose searches probably found different products. The other 2 weren't compared. RPBE has no dispersion term, so can put a state that dispersion binds, as it does a large adsorbed molecule, far too high. The methods' agreement is therefore also counted without it. A value “on a cluster” is a hybrid's on the slab, corrected to the named method on a cluster that is cut from it, and so isn't independent of that hybrid's."}], "members": [{"member": "Br₂", "note": "Its own record lists a doubt. A search for the etchant's first reaction there has a record of its own. Earlier steps pressed their atoms into a tight place, and the value includes the relief of any strain there. In its product one of the etchant's halogens bridges two atoms.", "r²SCAN+rVV10": -0.19, "HSE06-D3(BJ)": -0.24, "rev-vdW-DF2": -0.15, "RPBE": 0.86}, {"member": "HBr", "note": "Earlier steps pressed their atoms into a tight place, and the value includes the relief of any strain there.", "r²SCAN+rVV10": 0.56, "HSE06-D3(BJ)": 0.54, "rev-vdW-DF2": 0.55, "RPBE": 1.14, "ωB97M-V on a cluster": 0.58}], "agreement": {"margin": 0.03, "all methods but RPBE and ωB97M-V on a cluster": {"on_each_member's_sign": {"agree": 2, "disagree": 0}, "on_each_pair's_order": {"agree": 1, "disagree": 0}}, "all methods": {"on_each_member's_sign": {"agree": 1, "disagree": 1}, "on_each_pair's_order": {"agree": 1, "disagree": 0}}, "HSE06-D3(BJ) against r²SCAN+rVV10": {"on_each_member's_sign": {"agree": 2, "disagree": 0}, "on_each_pair's_order": {"agree": 1, "disagree": 0}, "mean_difference": -0.035, "mean_absolute_difference_as_percent_of_the_mean_size": 9.3, "mean_absolute_difference_in_changes_between_members_as_percent_of_their_mean_size": 4.0}, "rev-vdW-DF2 against r²SCAN+rVV10": {"on_each_member's_sign": {"agree": 2, "disagree": 0}, "on_each_pair's_order": {"agree": 1, "disagree": 0}, "mean_difference": 0.015, "mean_absolute_difference_as_percent_of_the_mean_size": 6.7, "mean_absolute_difference_in_changes_between_members_as_percent_of_their_mean_size": 6.7}, "RPBE against r²SCAN+rVV10": {"on_each_member's_sign": {"agree": 1, "disagree": 1}, "on_each_pair's_order": {"agree": 1, "disagree": 0}, "mean_difference": 0.815, "mean_absolute_difference_as_percent_of_the_mean_size": 217.3, "mean_absolute_difference_in_changes_between_members_as_percent_of_their_mean_size": 62.7}}}]}